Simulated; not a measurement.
{"formula": "Ga2TeSe2", "space_group": "Cc", "property": "Seebeck coefficient against doping and temperature", "of": {"carriers": "holes"}, "method": {"name": "Boltzmann equation at a constant relaxation time, on r²SCAN's bands with spin–orbit coupling and without rVV10", "program": "The DFT code and BoltzTraP2 26.3.1", "known_error": "In our only tests with gaps over 1 eV in r²SCAN, on three oxides and TiCoSb, whose gaps reach 2.2 eV, it fell short of all 14 measured coefficients, typically by a third."}, "notes": ["BoltzTraP2 interpolated the bands from 310 k-points that symmetry leaves distinct, and misses further points near the edges by about 1 meV.", "Each mass is that of one parabolic band with as many holes and the same conductivity or Seebeck coefficient.", "The values without an axis are for grains of all orientations side by side. In so low a symmetry the axes are the conductivity's principal ones, which are found anew at each doping and temperature.", "While one sign of carrier conducts, the coefficient depends on how the relaxation time changes with energy, and not on its length. The second set of values has scattering in proportion to the density of states, which in doped crystals missed measurements by more, nearly always falling short, and sometimes had the wrong sign.", "The highest power factor is sought among the dopings of 10¹⁷ to 10²¹ per cm³ that give the coefficient the carriers' own sign, and leave the Fermi level within 0.5 eV of the gap.", "Doping only moves the Fermi level in the static crystal's bands, which is crude at 10²¹ per cm³. Phonon drag and polarons are left out, and whether the crystal can be so doped or so heated isn't calculated.", "The remaining notes are on the crystal's structure and ground state.", "The gap in r²SCAN+rVV10 is typically 20 to 30% too narrow, by our tests."], "caution": "The crystal's structure or ground state is in some doubt; see the notes after the results.", "structure": {"cell": {"a": 11.899, "b": 7.017, "c": 7.638, "beta": 120.88}, "sites": [["Ga", "4a", 0, 0.0547, 0], ["Ga", "4a", 0.1673, 0.3934, 0.5057], ["Te", "4a", 0.0171, 0.4164, 0.1082], ["Se", "4a", 0.2065, 0.0895, 0.6528], ["Se", "4a", 0.3642, 0.4118, 0.1246]], "relaxed_in": "r²SCAN+rVV10", "starting_structure": "a calculated one from the Open Quantum Materials Database"}, "values": {"net_doping_per_cm3": [1e+18, 1e+19, 1e+20, 1e+21], "seebeck_coefficient_microvolt_per_K": {"300 K": [470, 278, 120, 42], "600 K": [586, 390, 207, 82], "900 K": [657, 460, 269, 115]}, "seebeck_coefficient_with_scattering_by_density_of_states_microvolt_per_K": {"300 K": [390, 201, 57, -1], "600 K": [500, 304, 125, 13], "900 K": [567, 370, 180, 38]}, "seebeck_coefficient_by_axis_microvolt_per_K": {"best conducting": {"300 K": [462, 269, 111, 42], "600 K": [575, 379, 197, 85], "900 K": [650, 452, 263, 117]}, "second": {"300 K": [487, 294, 135, 40], "600 K": [603, 406, 221, 73], "900 K": [664, 467, 274, 106]}, "third": {"300 K": [492, 300, 142, 46], "600 K": [614, 418, 232, 87], "900 K": [680, 482, 290, 123]}}, "conductivity_over_relaxation_time_1e18_per_ohm_m_s": {"300 K": [0.039, 0.38, 3.2, 19], "600 K": [0.029, 0.29, 2.6, 17], "900 K": [0.023, 0.23, 2.2, 16]}, "conductivity_over_relaxation_time_by_axis_1e18_per_ohm_m_s": {"best conducting": {"300 K": [0.082, 0.79, 6.2, 31], "600 K": [0.056, 0.56, 4.9, 30], "900 K": [0.042, 0.42, 3.9, 28]}, "second": {"300 K": [0.026, 0.25, 2.4, 17], "600 K": [0.022, 0.22, 2.1, 15], "900 K": [0.018, 0.18, 1.8, 13]}, "third": {"300 K": [0.0095, 0.094, 0.91, 7.7], "600 K": [0.0088, 0.087, 0.85, 7.0], "900 K": [0.0078, 0.077, 0.76, 6.3]}}, "undoped_seebeck_coefficient_microvolt_per_K": {"900 K": -429}, "undoped_seebeck_coefficient_with_scattering_by_density_of_states_microvolt_per_K": {"900 K": -631}, "undoped_seebeck_coefficient_by_axis_microvolt_per_K": {"best conducting": {"900 K": -237}, "second": {"900 K": -337}, "third": {"900 K": -827}}, "undoped_conductivity_over_relaxation_time_1e18_per_ohm_m_s": {"900 K": 0.00036}, "undoped_conductivity_over_relaxation_time_by_axis_1e18_per_ohm_m_s": {"best conducting": {"900 K": 0.00048}, "second": {"900 K": 0.0003}, "third": {"900 K": 0.0003}}, "undoped_carriers_of_each_sign_per_cm3": {"900 K": 4800000000000000.0}, "fermi_level_below_the_valence_band_top_eV": {"300 K": [-0.08, -0.01, 0.07, 0.26], "600 K": [-0.22, -0.1, 0.03, 0.24], "900 K": [-0.4, -0.22, -0.03, 0.21]}, "conductivity_mass_in_electron_masses": {"300 K": [0.72, 0.74, 0.89, 1.5], "600 K": [0.97, 0.98, 1.1, 1.6], "900 K": [1.2, 1.2, 1.3, 1.8]}, "seebeck_mass_in_electron_masses": {"300 K": [0.83, 0.85, 0.97, 1.4], "600 K": [1.0, 1.0, 1.1, 1.4], "900 K": [1.2, 1.2, 1.2, 1.4]}, "highest_power_factor_over_relaxation_time_1e10_W_per_m_K2_s": {"300 K": 4.6, "600 K": 13, "900 K": 22}, "doping_at_that_power_factor_per_cm3": {"300 K": 9e+19, "600 K": 3e+20, "900 K": 6e+20}, "seebeck_coefficient_at_that_power_factor_microvolt_per_K": {"300 K": 128, "600 K": 131, "900 K": 148}, "gap_of_these_bands_eV": 1.57}, "ground_state": {"method": "r²SCAN+rVV10", "program": "dft", "energy_above_hull_meV_per_atom": 26, "magnetic_order": "none"}, "notes_on_the_results": {"notes": ["The bands have a gap of 1.57 eV, against a gap of 1.67 eV without spin–orbit coupling.", "Within 0.3 eV of their top, the valence bands have maxima at Γ (one valley).", "The undoped values hang on the gap, and the coefficient above all on the assumption that electrons and holes have the same relaxation time. At 900 K they hold only for a perfect crystal, since a real one's defects can outnumber so few carriers. At 300 and 600 K the gap is too wide for the sums to give them.", "The remaining notes are on the crystal's structure and ground state.", "The crystal lies 26 meV per atom above another structure of this formula, one from the Materials Project in space group I4_1md."]}, "run_times": {"this_property": ["r²SCAN single point, 2 runs (10 atoms): 8 s (36 k-points) and 24 s (144 k-points) on 4 vCPUs (AMD EPYC).", "r²SCAN single point with band energies (10 atoms, 36 k-points, bands at 77 k-points): 12 s on 16 vCPUs (AMD EPYC).", "r²SCAN single point with band energies (10 atoms, 36 k-points, bands at 5 k-points): 12 s on 4 vCPUs (AMD EPYC).", "r²SCAN+SOC single point with band energies, 4 runs (10 atoms, 36 k-points): from 24 s (bands at 18 k-points) to 3.3 min (bands at 194 k-points) on 16 vCPUs (Intel Xeon), summing to 6.8 min.", "BoltzTraP2, band interpolation and Boltzmann transport (10 atoms, 16 bands, 310 irreducible k-points): 18 s on 4 vCPUs (Intel Xeon).", "BoltzTraP2, band interpolation and search for valleys (10 atoms, 16 bands, 310 irreducible k-points): 13 s on 4 vCPUs (Intel Xeon).", "Together these used 1.9 vCPU-hours."]}}